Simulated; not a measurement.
{"formula": "BaCu3Te3", "space_group": "P6_3/m", "property": "band gap", "method": {"name": "HSE06, without phonons or spin–orbit coupling", "program": "dft", "known_error": "In our tests HSE06 closed several narrow gaps, of up to 0.3 eV, and an optical one of 0.75 eV. A zero can also be false where the real crystal has a lower symmetry."}, "notes": ["The calculation keeps the crystal's symmetry, so it could miss a gap that needs orbitals or charges to order, or atoms to pair."], "values": {"band_gap_eV": 0.0, "band_gap_with_spin_orbit_eV": null}, "structure": {"cell": {"a": 9.962, "c": 4.497}, "sites": [["Ba", "2c", "1/3", "2/3", 0.25], ["Cu", "6h", 0.4191, 0.0558, 0.25], ["Te", "6h", 0.3834, 0.2986, 0.25]], "relaxed_in": "r²SCAN+rVV10", "starting_structure": "a calculated one from the Alexandria database"}, "ground_state": {"method": "r²SCAN+rVV10", "program": "dft", "energy_above_hull_meV_per_atom": 72, "band_gap_eV": 0.0, "band_gap_with_spin_orbit_eV": 0.0, "magnetic_order": "none"}, "notes_on_the_results": {"notes": ["HSE06 with spin–orbit coupling wasn't run, since so plain a metal would have no gap with it either."]}, "run_times": {"this_property": ["HSE06 single point with band energies (14 atoms, 54 k-points, bands at 5 k-points): 4.8 min on 16 vCPUs (AMD EPYC).", "HSE06 single point (14 atoms, 54 k-points): 2.0 min on 16 vCPUs (AMD EPYC).", "Together these used 1.8 vCPU-hours."]}}